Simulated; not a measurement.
{"formula": "Ca2GdOsO6", "space_group": "C2/m", "property": "relaxed structure and formation energy", "method": {"name": "r²SCAN", "program": "dft", "known_error": "On oxides and halides in our tests, it missed measured formation enthalpies by 0.07 eV per atom and volumes by 1% on average. Its competing phases and elements may have used any of our builds. Put on one zero, their energies agreed within 0.13 meV per atom in nine of ten, but about one magnetic run in fifty ended in another state."}, "notes": ["A learned potential took the relaxation's first steps, and DFT finished it. No distortion of lower symmetry was looked for, except any that an order of spins or orbitals brings, so the crystal may be unstable against one.", "The values with spin–orbit coupling rest on a further run, with no atom moved and the spins started along c. All the others leave it out.", "The hull is built from a list of measured and predicted phases of these elements, in the same method. Most of those were relaxed by a learned potential and then loosely by DFT, which in a few left the potential's cell as it was.", "In our tests the cohesive energies of 22 transition metals missed by 0.4 eV per atom on average, and a compound carries its elements' errors in proportion.", "A label such as O1 counts that element's sites, in the structure's order.", "Our list of phases has no other structure of this formula, so none was compared.", "Its gap is called direct or indirect in the zone of the magnetic cell, which is twice as large as the crystal's primitive cell and folds its bands.", "With spin–orbit coupling a gap in r²SCAN is usually too narrow, so it needn't be nearer the real one than the gap without.", "The magnetic orders were compared without spin–orbit coupling, which is strong on Os, and can change which is lowest.", "r²SCAN can choose the wrong magnetic order, or give one to a crystal that really has none."], "caution": "Some of these results are doubtful; see the notes after them.", "structure": {"cell": {"a": 9.721, "b": 5.757, "c": 5.71, "beta": 123.79}, "sites": [["Ca", "4i", 0.2463, 0, 0.717], ["Gd", "2a", 0, 0, 0], ["Os", "2d", 0, 0.5, 0.5], ["O", "4i", 0.2738, 0, 0.1528], ["O", "8j", 0.0683, 0.2625, 0.3387]], "relaxed_in": "r²SCAN", "before_relaxation": {"source": "a calculated one from the Open Quantum Materials Database", "space_group": "P-1", "cell": {"a": 5.603, "b": 5.699, "c": 5.711, "alpha": 61.24, "beta": 61.09, "gamma": 61.17}, "sites": [["Ca", "2i", 0.2354, 0.2549, 0.282], ["Gd", "1a", 0, 0, 0], ["Os", "1h", 0.5, 0.5, 0.5], ["O", "2i", 0.2014, 0.6597, 0.3262], ["O", "2i", 0.2636, 0.2806, 0.8514], ["O", "2i", 0.3188, 0.8168, 0.6505]]}}, "values": {"formation_energy_eV_per_atom": -2.668, "energy_above_hull_meV_per_atom": 47, "cohesive_energy_eV_per_atom": 6.0, "band_gap_eV": 1.06, "gap_is_direct": false, "least_direct_gap_eV": 1.22, "density_g_per_cm3": 6.55, "volume_Å3_per_atom": 13.28, "magnetic_order": "antiferromagnetic", "kind_of_order_is_decided_in_this_method": true, "net_moment_μB_per_formula_unit": 0.0, "formation_energy_with_spin_orbit_eV_per_atom": -2.67, "band_gap_with_spin_orbit_eV": 0.92, "dimensions_of_bonding": 3, "is_polar": false, "nearest_neighbours_Å": {"Os–O": 1.96, "Gd–O": 2.24, "Ca–O": 2.35}, "neighbours": {"Ca": "7 O (5 at 2.35 to 2.42 and 2 at 3.01 Å) [2 more O at 3.26 Å]", "Gd": "6 O (4 at 2.24 and 2 at 2.29 Å) [GdO₆ octahedron, angles 85 to 95°]", "Os": "6 O (4 at 1.96 and 2 at 1.98 Å) [OsO₆ octahedron]", "O1": "1 Os at 1.98 Å, 1 Gd at 2.29 Å and 3 Ca (1 at 2.35 and 2 at 3.01 Å)", "O2": "1 Os at 1.96 Å, 1 Gd at 2.24 Å and 2 Ca at 2.40 and 2.42 Å"}, "shortest_distances_of_other_pairs_Å": {"Ca–Os": 3.32, "Ca–Gd": 3.4, "Ca–Ca": 3.82}, "lowest_mixture_of_other_formulas": [{"formula": "Ca4Os2O9", "space_group": "P2_1/c", "share_of_atoms": 0.75, "formation_energy_eV_per_atom": -2.38, "structure_is_by_analogy": true}, {"formula": "Gd2O3", "space_group": "Ia-3", "share_of_atoms": 0.25, "formation_energy_eV_per_atom": -3.722, "structure_is_from": "the Materials Project"}], "energy_above_that_mixture_meV_per_atom": 47}, "notes_on_the_results": {"notes": ["The crystal's relaxation began in space group P-1 with 10 atoms in the primitive cell, and ended within 0.03 Å of the higher symmetry of space group C2/m.", "Through its 7 O, Ca shares edges with 4 Ca, 3 Gd and 3 Os, and corners with 2 Ca, 1 Gd and 1 Os. Through its 6 O, Gd shares edges with 6 Ca, and corners with 2 Ca and 6 Os. Through its 6 O, Os shares edges with 6 Ca, and corners with 2 Ca and 6 Gd.", "The formation energy is relative to fcc Ca, ferromagnetic hcp Gd, hcp Os and O₂ molecules.", "Without a U, the gap in r²SCAN of a compound with moments on an open d shell can be several times too narrow."]}, "run_times": {"relaxation_and_ground_state": ["The learned potential PET-OMat, first guess at the structure, which DFT may not use (10 atoms): 10 s on 4 vCPUs (AMD EPYC).", "r²SCAN single point (10 atoms, 4×4×4 k-mesh, spin-polarised): 9 s on 4 vCPUs (AMD EPYC).", "r²SCAN single point, 17 runs (spin-polarised): from 5 s (10 atoms, 5×5×5 k-mesh, light settings) to 45 s (20 atoms, 72 k-points, light settings) on 16 vCPUs, summing to 3.8 min.", "r²SCAN relaxation, 3 runs (spin-polarised): from 11 s (10 atoms, 7×7×7 k-mesh, 2 steps) to 20 s (10 atoms, 5×5×5 k-mesh, 7 steps) on 16 vCPUs, summing to 44 s.", "r²SCAN single point with band energies, 3 runs (20 atoms, spin-polarised): from 6 s (24 k-points, bands at 13 k-points) to 2.2 min (150 k-points, bands at 146 k-points) on 16 vCPUs, summing to 2.7 min.", "r²SCAN+SOC single point with band energies, 2 runs (20 atoms, 24 k-points): 23 s (bands at 13 k-points) and 51 s (with a search for the band edges over many further k-points) on 16 vCPUs (Intel Xeon).", "Together these used 2.3 vCPU-hours."]}}